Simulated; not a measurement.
{"material": "amorphous W₇₇N₁₈Si₅", "nominal_atomic_percent": {"N": 18.0, "Si": 5.0, "W": 77.0}, "how_its_cells_were_made": "The learned potential PET-MAD-S 1.6 cooled 6 melts of about 100 atoms (starting temperature 4400 to 4500 K) at 97 to 300 K/ps, with its pressure corrected to DFT's, to 45% of their starting temperature, and then to 300 K in a few ps. VASP, in r²SCAN at one k-point, without spin, then relaxed each glass's atoms and volume at 0 K. Springs keep nitrogen atoms from pairing while a cell is hot, so a real melt might lose that nitrogen as gas. So fast a quench leaves more disorder than a real glass has, and the composition may really crystallise or unmix. A quench can leave far fewer Si–N bonds than a sputtered film has.", "cell": "Number 1 of 6. One cell's values scatter about the glass's.", "atoms_in_the_cell": {"N": 18, "Si": 5, "W": 77}, "structure": {"method": "A learned potential's quench, relaxed in r²SCAN by VASP.", "cubic_cell_side_angstrom": 11.268, "positions_angstrom": {"N": [[10.48, 9.32, 11.08], [1.67, 6.83, 5.71], [9.7, 2.82, 3.03], [5.22, 5.63, 4.66], [8.55, 4.29, 4.67], [0.96, 2.04, 6.87], [2.51, 5.19, 1.36], [9.33, 0.98, 8.43], [9.2, 2.06, 5.98], [6.48, 8.75, 7.29], [5.8, 4.21, 2.35], [1.01, 11.25, 8.47], [7.0, 10.94, 8.72], [7.84, 6.75, 5.86], [5.14, 4.0, 10.56], [6.87, 2.36, 9.0], [10.35, 5.56, 6.12], [7.84, 4.31, 7.45]], "Si": [[3.34, 11.22, 6.9], [10.34, 8.94, 7.19], [2.47, 11.13, 4.52], [4.68, 11.1, 3.03], [9.1, 10.65, 2.6]], "W": [[3.14, 7.17, 7.36], [10.44, 4.46, 1.71], [6.23, 6.28, 3.01], [1.55, 8.9, 5.66], [7.06, 10.96, 4.09], [2.04, 4.78, 5.69], [0.7, 10.9, 2.86], [0.38, 6.6, 7.4], [11.11, 3.84, 7.08], [5.73, 7.41, 5.86], [3.65, 8.37, 10.12], [6.27, 5.27, 0.58], [3.12, 2.47, 7.12], [4.53, 9.35, 7.92], [5.78, 10.14, 10.27], [8.47, 1.67, 1.72], [3.0, 1.72, 2.72], [8.15, 0.69, 10.12], [4.22, 3.81, 4.69], [2.16, 8.6, 2.89], [10.59, 4.1, 4.45], [10.5, 8.61, 1.97], [8.88, 6.14, 7.6], [0.28, 2.21, 2.19], [5.94, 7.26, 8.76], [0.78, 6.53, 1.29], [9.07, 2.97, 8.47], [1.59, 6.77, 9.99], [1.27, 9.25, 0.09], [9.16, 0.12, 6.62], [10.02, 1.13, 4.31], [4.51, 4.94, 7.33], [6.42, 10.81, 6.58], [10.57, 2.37, 10.91], [1.85, 4.33, 3.03], [5.12, 8.64, 2.98], [1.48, 4.01, 11.24], [10.69, 5.02, 9.85], [4.68, 1.2, 5.18], [0.97, 2.05, 8.96], [10.5, 10.7, 9.3], [10.47, 7.87, 9.62], [4.21, 9.52, 5.2], [2.9, 11.2, 9.47], [4.12, 5.66, 9.93], [6.75, 4.59, 9.13], [2.05, 4.63, 8.52], [6.63, 10.86, 1.37], [3.48, 6.72, 4.46], [8.53, 3.94, 11.15], [8.18, 6.65, 10.16], [6.07, 2.85, 7.09], [10.32, 9.45, 4.55], [5.85, 2.11, 2.74], [7.44, 2.29, 5.0], [1.34, 2.17, 4.89], [4.07, 3.77, 1.31], [8.44, 9.17, 0.1], [1.44, 9.16, 8.39], [5.27, 0.9, 8.62], [6.41, 2.4, 11.09], [3.67, 9.9, 1.02], [8.03, 9.15, 8.66], [7.82, 4.09, 2.79], [6.04, 7.92, 0.5], [0.5, 6.74, 3.96], [3.54, 6.96, 1.16], [7.77, 8.54, 2.88], [8.85, 6.51, 1.4], [6.86, 4.92, 5.61], [1.68, 0.92, 0.31], [4.38, 1.03, 0.49], [8.22, 8.74, 5.86], [10.43, 11.24, 0.61], [3.55, 2.79, 9.91], [0.57, 11.25, 6.43], [9.01, 6.41, 4.12]]}}, "density": {"method": "The volume that VASP's r²SCAN gave after the learned potential's quench.", "known_error": "Against 31 measured amorphous metals it was 3% high on average, and its root-mean-square error in a change was 9%.", "g_per_cm3": 16.9}, "resistivity": {"method": "Calculated by the Kubo–Greenwood formula, in r²SCAN without spin, by our plane-wave PAW DFT code, at 500 eV on a shifted 3×3×3 mesh. The formula's delta function is broadened to a half-width of 0.1 eV at 1/e of its height. The conductivity is averaged over the axes. The structure is VASP's relaxed one, with no thermal motion, so the temperature enters only by the Fermi function. Spin–orbit coupling, localisation beyond the cell, and a real sample's impurities, voids and surfaces are left out.", "known_error": "It narrowly missed our bar on 93 measured amorphous metals with under 40% of Mn, Fe and Co. It was about 10% low on average, and the root-mean-square error of the logarithm was 26% (32% among films), against 53% for one constant. By a split made afterwards, the 71 that are based on transition metals give 21% against 28%, with 83% of clearly different pairs in the right order, where our bar is 85%. All ten that measure over 300 µΩ cm came out at 0.4 to 0.7 of that. Only one of the 93 held nitrogen, and none was a boride or phosphide of an early transition metal.", "cautions": ["Some of these results are doubtful; see the notes after them."], "at_300_k_microohm_cm": 159.0, "at_other_broadenings_microohm_cm": {"0.05 eV": 170.0, "0.2 eV": 169.0, "0.4 eV": 165.0}, "notes_on_the_results": {"cautions": ["In this cell, the program found no broadening at which the conductivity is level at 300 K.", "Among the checked alloys that were calculated at 100 to 200 µΩ cm, one constant did as well as this method (22%), so a small difference from another such alloy may not be real."]}}, "density_of_states": {"method": "Our sums over the same levels, in r²SCAN without spin, by our plane-wave PAW DFT code, each broadened by exp(−x²/s²) with s = 0.15 eV, and counting both spins.", "known_error": "It wasn't checked against measurements. A measured Sommerfeld coefficient is larger than the bare one, by the electrons' coupling to vibrations and spins.", "at_the_fermi_level_per_ev_and_atom": 0.51}, "run_times": ["r²SCAN ground state and Kubo–Greenwood sums in our DFT code (100 atoms): 192 s on 16 vCPUs (AMD EPYC)."]}